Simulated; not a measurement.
{"formula": "Mg2Rh9Zn", "space_group": "P4/mmm", "property": "plasma frequency and Fermi velocity", "method": {"name": "r²SCAN", "program": "The DFT code and BoltzTraP2 26.3.1", "known_error": "In our tests on 28 metals, its plasma frequencies missed the measured ones by 13% in the median and were mostly too high, most of all in the magnets Fe and FeSn, at 1.7 and 2.6 times the measured."}, "notes": ["BoltzTraP2 interpolated the bands from 5325 irreducible k-points. The sums over the Fermi surface are at 300 K, without spin–orbit coupling. The plasma frequency is Drude's, unscreened. All electrons are taken to have one mean free path λ, which isn't calculated. Correlations that make electrons heavier are left out."], "structure": {"cell": {"a": 3.822, "c": 11.515}, "sites": [["Mg", "2g", 0, 0, 0.332], ["Rh", "1c", 0.5, 0.5, 0], ["Rh", "2e", 0, 0.5, 0.5], ["Rh", "2h", 0.5, 0.5, 0.3313], ["Rh", "4i", 0, 0.5, 0.1625], ["Zn", "1a", 0, 0, 0]], "relaxed_in": "r²SCAN", "starting_structure": "a calculated one from the Alexandria database"}, "values": {"plasma_frequency_eV": 5.04, "rms_fermi_velocity_1e5_m_per_s": 3.46, "resistivity_times_mean_free_path_1e-16_ohm_m2": 7.75, "lowest_plasma_frequency_eV": 4.77, "highest_plasma_frequency_eV": 5.17, "resistivity_times_mean_free_path_along_best_axis_1e-16_ohm_m2": 7.5, "resistivity_times_mean_free_path_along_worst_axis_1e-16_ohm_m2": 8.3}, "ground_state": {"method": "r²SCAN", "program": "dft", "energy_above_hull_meV_per_atom": 85, "magnetic_order": "none"}, "notes_on_the_results": {"notes": ["The plasma frequency is 5.17 eV in the ab plane and 4.77 along c, with a root mean square of 5.04. On their own k-mesh, these sums have 1.14 states per eV and atom at the Fermi level.", "The resistivity times λ is 7.50 × 10⁻¹⁶ Ω m² in the ab plane and 8.30 along c, with a harmonic mean of 7.75."]}, "run_times": {"this_property": ["r²SCAN single point with band energies (12 atoms, 256 k-points, bands at 56 k-points): 29 s on 4 vCPUs (Intel Xeon).", "r²SCAN single point with band energies, 17 runs (12 atoms, 256 k-points): from 5 s (bands at 126 k-points) to 43 s (bands at 888 k-points) on 16 vCPUs, summing to 5.5 min.", "BoltzTraP2, band interpolation and Boltzmann transport, 5 runs (12 atoms, 14 bands): from 5 s (126 irreducible k-points) to 30 s (1,944 irreducible k-points) on 4 vCPUs, summing to 59 s.", "BoltzTraP2, band interpolation and Boltzmann transport (12 atoms, 14 bands, 5,325 irreducible k-points): 2.6 min on 32 vCPUs (AMD EPYC).", "Together these used 3.0 vCPU-hours."]}}